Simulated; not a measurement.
{"formula": "RhPd6Ag", "space_group": "P4/mmm", "property": "magnetocrystalline anisotropy and orbital moments", "method": {"name": "r²SCAN with spin–orbit coupling, in the projected form, by second variation, summed by tetrahedra", "program": "dft", "known_error": "On 20 ferromagnetic metals in our tests, given their measured structures and orders, it had the measured easy direction for 16 and the anisotropy constant within a factor of two for 10, but another order can reverse its sign. r²SCAN has no unique form for spins that can tilt. On 60 random magnets with small cells, in the DFT code but with smearing, older PAW data and coarser k-meshes, the spin–orbit part in its multicollinear form, which we trust less, differed from the projected form's by a median of 21%, and had the other sign for 6. In the projected form, second variation came within 10% of self-consistent runs for 56 of the 58 of those that had both."}, "notes": ["The anisotropy field is 2K/M, the magnetic hardness is √(K/μ₀M²), and the bound on the energy product is for a coercivity as large as that field.", "The anisotropy is for 0 K, and includes the dipolar energy. We haven't tested the orbital moments against measurements.", "An element's sites are numbered as they come in the structure.", "The remaining notes are on the crystal's structure and ground state.", "r²SCAN can give a metal moments that are too large, or that the real one lacks, and can choose the wrong order."], "caution": "The crystal's structure or ground state is in some doubt; see the notes after the results.", "structure": {"cell": {"a": 3.926, "c": 7.85}, "sites": [["Rh", "1a", 0, 0, 0], ["Pd", "1c", 0.5, 0.5, 0], ["Pd", "1d", 0.5, 0.5, 0.5], ["Pd", "4i", 0, 0.5, 0.2434], ["Ag", "1b", 0, 0, 0.5]], "relaxed_in": "r²SCAN", "starting_structure": "a calculated one from the Alexandria database"}, "values": {"anisotropy_constant_MJ_per_m3": 1.39, "anisotropy_energy_meV_per_magnetic_atom": 1.0, "easy_axis": "c", "direction_is_clear_of_the_k_point_error": true, "anisotropy_field_T": 9.8, "magnetic_hardness_parameter": 3.72, "bound_on_the_energy_product_kJ_per_m3": 25, "spin_magnetisation_T": 0.36, "orbital_moments_μB": {"spins along c": {"Rh": 0.115, "Pd1": 0.062, "Pd2": 0.029, "Pd3": 0.047}, "spins along a": {"Rh": 0.113, "Pd1": 0.055, "Pd2": 0.041, "Pd3": 0.045}}}, "ground_state": {"method": "r²SCAN", "program": "dft", "energy_above_hull_meV_per_atom": 38, "magnetic_order": "ferromagnetic"}, "notes_on_the_results": {"notes": ["Spin–orbit coupling is added to the collinear state by second variation. In r²SCAN the spin moments within atomic spheres are Rh 1.38, Pd1 0.49, Pd2 0.29, Pd3 0.42 μB. The magnetic atoms are taken to be those of Rh.", "The easy axis is c. Spins at right angles to it, along a, cost 1.05 meV per magnetic atom more, so K = 1.39 MJ/m³, to within about 0.20 from the k-points and how they are summed.", "In meV per magnetic atom, the energy along a less that along c is made of +0.75 from spin–orbit coupling in second variation with smearing, +0.30 from removing the smearing and −0.01 from the dipolar fields between the atoms (without a sample's shape). Half the change in each element's spin–orbit energy is Rh +0.64, Pd +0.06, Ag +0.01. That splits what two elements cause together equally between them, and would add up to the first part if second order were exact.", "Orbital moments are means over a site's atoms, projected on orthogonalised (Löwdin) atomic orbitals, in second variation, and positive where parallel to the atom's spin.", "The dipolar part is summed over the spin density of the run without spin–orbit coupling. It leaves out each atom's field on itself, taking an atom to be all the points that lie nearest to it.", "In its projected form, r²SCAN sees the spin density only along the direction that is being tested, so a tilt of the spins away from that direction has no exchange field.", "The finest k-mesh has 11,664 points. The directions' energies are summed on it by tetrahedra, which have no smearing but converge more slowly with the k-mesh. The density, the spin and orbital moments and the elements' shares have a Gaussian smearing of 0.1 eV. The PAW data and the cutoff, of 495 eV, are the defaults of the DFT code.", "The remaining notes are on the crystal's structure and ground state.", "The ground state leaves out spin–orbit coupling, which is strong on Rh, and can change or remove the moments, and with them the order and any gap."]}, "run_times": {"this_property": ["r²SCAN single point (8 atoms, 432 k-points, spin-polarised): 17 s on 4 vCPUs (Intel Xeon).", "NumPy and SciPy, dipolar sum over the spin density: 2 s on 4 vCPUs (Intel Xeon).", "r²SCAN single point with force-theorem magnetic anisotropy, continued from the converged state, 2 runs (8 atoms, 432 k-points, spin-polarised): 2.4 min (3,456-point k-mesh for the non-self-consistent bands) and 6.1 min (11,664-point k-mesh for the non-self-consistent bands) on 4 vCPUs (Intel Xeon).", "Together these used 35 vCPU-minutes."]}}